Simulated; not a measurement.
{"formula": "Cs3KMo2S8", "space_group": "P-3m1", "property": "effective masses", "method": {"name": "r²SCAN+rVV10 without spin–orbit coupling or phonons, as the bare bands' conductivity masses, averaged over each edge's carriers at 300 K", "program": "The DFT code and BoltzTraP2 26.3.1", "known_error": "In our tests against HSE06 with spin–orbit coupling, r²SCAN's mean masses were 8% off for the electrons of 12 semiconductors and 13% off for the holes of nine, which were mostly too light."}, "notes": ["A carrier's mass is the harmonic mean over directions.", "The distance to the next band is the least at one k-point, among the states within 0.1 eV of the edge.", "The remaining notes are on the crystal's structure and ground state.", "The gap in r²SCAN+rVV10 is typically 20 to 30% too narrow, by our tests."], "structure": {"cell": {"a": 7.354, "c": 9.873}, "sites": [["Cs", "1a", 0, 0, 0], ["Cs", "2d", "1/3", "2/3", 0.3591], ["K", "1b", 0, 0, 0.5], ["Mo", "2d", "1/3", "2/3", 0.7877], ["S", "2d", "1/3", "2/3", 1.0061], ["S", "6i", 0.1721, 0.8279, 0.7099]], "relaxed_in": "r²SCAN+rVV10", "starting_structure": "a calculated one from the Alexandria database"}, "values": {"electron_mass_mₑ": 2.0, "electron_masses_by_direction_mₑ": {"in the ab plane": 1.7, "along c": 3.1}, "electron_density_of_states_mass_mₑ": 4.0, "effective_density_of_conduction_states_at_300_K_per_cm3": 2e+20, "conduction_bottom_at": "M", "distance_to_the_next_conduction_band_eV": 0.09, "hole_mass_mₑ": 2.5, "hole_masses_by_direction_mₑ": {"in the ab plane": 1.9, "along c": 6.0}, "hole_density_of_states_mass_mₑ": 5.7, "effective_density_of_valence_states_at_300_K_per_cm3": 3.4e+20, "valence_top_at": "Γ", "distance_to_the_next_valence_band_eV": 0.01}, "ground_state": {"method": "r²SCAN+rVV10", "program": "dft", "energy_above_hull_meV_per_atom": 45, "magnetic_order": "none"}, "run_times": {"this_property": ["r²SCAN+rVV10 single point with band energies, 5 runs (14 atoms, 18 k-points): from 9 s (bands at 24 k-points) to 33 s (bands at 320 k-points) on 16 vCPUs (Intel Xeon), summing to 1.8 min.", "BoltzTraP2, band interpolation and Boltzmann transport (14 atoms, 10 bands, 387 irreducible k-points): 6 s on 4 vCPUs (AMD EPYC).", "Together these used 29 vCPU-minutes."]}}